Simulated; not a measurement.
{"formula": "Sm2(CN2)3", "space_group": "C2/m", "property": "band gap under pressure", "method": {"name": "r²SCAN, from cells of slightly less and more volume with the shape and atoms relaxed, at 0 K", "program": "our DFT code", "known_error": "In our tests of r²SCAN on nine mostly stiff crystals without moments, the gap's dE/d ln V was on average 1.0 eV from the measured one and its dE/dP 7 meV per GPa, though a soft crystal's error per GPa can be many times that; none of those tests used our PAW files with 4f in the core."}, "notes": ["With 4f held in the core, the band edges are those of the other electrons, and the real crystal may have a 4f level between them.", "The remaining notes are on the crystal's structure and ground state.", "Sm is calculated as trivalent, with its 4f electrons held in the core, so their moment and levels are left out. Its PAW file is pslibrary's, regenerated with an added f projector that was set by agreement with VASP.", "Sm's empty 4f level may really lie below the conduction band, and narrow the gap.", "The gap in r²SCAN is usually too narrow, unless a real 4f level lies inside it."], "caution": "Some of these results are doubtful; see the notes after them.", "values": {"gap_slope_with_pressure_meV_per_GPa": -0.3, "gap_slope_with_log_volume_eV": 0.02, "least_direct_gap_slope_with_log_volume_eV": -0.58, "hydrostatic_bulk_modulus_GPa": 92.0}, "structure": {"cell": {"a": 14.609, "b": 3.891, "c": 5.284, "beta": 96.07}, "sites": [["Sm", "4i", 0.1345, 0, 0.5722], ["C", "2a", 0, 0, 0], ["C", "4i", 0.3281, 0, 0.9048], ["N", "4i", 0.0114, 0, 0.2327], ["N", "4i", 0.3104, 0, 0.67], ["N", "4i", 0.3426, 0, 0.1345]], "relaxed_in": "r²SCAN", "starting_structure": "a calculated one from the Materials Project"}, "ground_state": {"method": "r²SCAN", "program": "our DFT code", "energy_above_hull_meV_per_atom": 0, "band_gap_eV": 2.8, "magnetic_order_without_4f_moments": "none"}, "notes_on_the_results": {"notes": ["With 2% less and more volume (steps of 0.02 in ln V), and the shape and atoms relaxed, the pressure changes by +1.91 and −1.77 GPa, which is a bulk modulus of 92.0 GPa. Each 1% of volume changes a by 0.43%, b by 0.50% and c by 0.11%, and the angles too.", "The r²SCAN gap changes by −1 meV when squeezed and by 0 meV when stretched, so dE/d ln V is 0.02 eV and dE/dP is −0.3 meV per GPa.", "The least direct gap changes by +12 meV when squeezed and by −11 meV when stretched, so its dE/d ln V is −0.58 eV and its dE/dP is 6.3 meV per GPa.", "A slope of under 1 eV in the volume is within the method's error, so even its sign is unsure.", "The remaining notes are on the crystal's structure and ground state.", "Learned potentials relaxed some other structures of this formula and put them higher, and DFT didn't calculate them, so one may still be lower."]}, "run_times": {"this_property": ["Our DFT code, r²SCAN relaxation in a fixed cell, 7 runs (11 atoms, 288 k-points): from 8 s (1 step) to 14 s (5 steps) on 16 vCPUs (AMD EPYC), summing to 77 s.", "Our DFT code, r²SCAN single point with band energies, 3 runs (11 atoms, 72 k-points, bands at 58 k-points): 10 to 12 s each on 4 vCPUs (AMD EPYC), summing to 32 s.", "Together these used 23 vCPU-minutes."]}}